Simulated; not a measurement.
{"formula": "NaTlBr2", "space_group": "R-3m", "property": "spin–orbit splittings at the band edges", "method": {"name": "r²SCAN with spin–orbit coupling", "program": "dft", "known_error": "In our tests on 11 semiconductors with no atom heavier than tellurium, r²SCAN's split-off energies were typically 5% under the measured ones (in Carrier and Wei, arXiv:cond-mat/0403409), while its gaps are usually too narrow, and its spin splittings have had only one test against measurement (Sakano et al., arXiv:1205.3005)."}, "notes": ["The bands, and so the gap, were made self-consistent with spin–orbit coupling, with no atom moved.", "The crystal has an inversion, which with time reversal keeps every level twofold, so no band's spins are split.", "Coordinates of k are in the reciprocal axes of the conventional cell.", "The remaining notes are on the crystal's structure and ground state.", "Without spin–orbit coupling, the gap in r²SCAN+rVV10 of a halide of Tl or Pb is typically about 10% too narrow.", "With spin–orbit coupling a gap in r²SCAN+rVV10 is usually too narrow, so it needn't be nearer the real one than the gap without."], "structure": {"cell": {"a": 4.321, "c": 22.625}, "sites": [["Na", "3a", 0, 0, 0], ["Tl", "3b", 0, 0, 0.5], ["Br", "6c", 0, 0, 0.2616]], "relaxed_in": "r²SCAN+rVV10", "starting_structure": "a calculated one from the Alexandria database"}, "values": {"r²SCAN_gap_without_the_coupling_eV": 3.1, "r²SCAN_gap_with_the_coupling_eV": 2.9, "valence_top_at": "zone-boundary point k = (0, 0, 1.5)", "conduction_bottom_at": "zone-boundary point k = (0, 0.5, 1)", "valence_spin_splitting_meV": 0, "valence_spin_splitting_coefficient_α_eV_Å": 0, "conduction_spin_splitting_meV": 0, "conduction_spin_splitting_coefficient_α_eV_Å": 0}, "ground_state": {"method": "r²SCAN+rVV10", "program": "dft", "energy_above_hull_meV_per_atom": 28, "magnetic_order": "none"}, "notes_on_the_results": {"notes": ["Without the coupling, neither edge is a threefold level that lies clear of the other bands, so no split-off energy is given."]}, "run_times": {"this_property": ["r²SCAN single point, 2 runs (4 atoms): 2 s (81 k-points) and 6 s (392 k-points) on 4 vCPUs.", "r²SCAN single point with band energies, 2 runs (4 atoms, 81 k-points): 5 s (bands at 26 k-points) and 7 s (bands at 68 k-points) on 4 vCPUs (Intel Xeon).", "r²SCAN+SOC single point with band energies (4 atoms, 81 k-points, with a search for the band edges over many further k-points): 3 s on 16 vCPUs (Intel Xeon).", "Together these used 2.1 vCPU-minutes."]}}